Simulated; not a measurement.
{"formula": "LiNbO3", "space_group": "R-3", "property": "infrared spectrum", "method": {"name": "r²SCAN, from the harmonic vibrations at Γ and the Born charges", "program": "dft", "known_error": "In our tests of r²SCAN on 200 measured infrared and Raman lines of 41 crystals, half of the frequencies were within 1.6% and nine in ten within 7%, soft ones worst, but no intensity was compared with a measurement."}, "notes": ["By symmetry, the optical modes are 5Ag + 5Eg, seen in Raman spectra alone; and 4Au + 4Eu, seen in infrared spectra alone.", "The lines are at their harmonic, transverse frequencies. Stability away from Γ wasn't calculated. Only some are described one by one, mostly the strongest. Intensities are areas, averaged over directions and for a mole of the formula as it's written. A relative one has the largest as 100, and is null where symmetry forbids the line. Brackets give the direction of the field that is absorbed. Only the main shares of the kinetic energy are given. A line with no motion named may still stretch bonds.", "The remaining notes are on the crystal's structure and ground state.", "A real form can lie above another if it is made at high pressure or temperature. DFT can also misrank two forms, as r²SCAN puts rutile above anatase, and hcp Co above bcc.", "In a wide-gap oxide of Ti, V, Nb, Ta, Mo or W, the gap in r²SCAN is typically 0 to 15% below the measured edge of absorption, by our tests."], "caution": "Some of these results are doubtful; see the notes after them.", "values": {"infrared_active_lines": 8, "strongest_line_cm-1": 595, "its_intensity_km_per_mol": 1979, "total_intensity_km_per_mol": 5412, "highest_polar_longitudinal_frequency_cm-1": 825, "lines": [{"frequency_cm-1": 174, "symmetry": "Ag", "relative_intensity": null, "raman_active": true, "kinetic_energy": "Nb 89%"}, {"frequency_cm-1": 204, "symmetry": "Eu (⊥ c)", "relative_intensity": 25, "raman_active": false, "kinetic_energy": "Li 93%"}, {"frequency_cm-1": 245, "symmetry": "Eu (⊥ c)", "relative_intensity": 91, "raman_active": false, "kinetic_energy": "O 79%, Nb 21%", "motion": "stretches Nb–O"}, {"frequency_cm-1": 258, "symmetry": "Au (∥ c)", "relative_intensity": 16, "raman_active": false, "kinetic_energy": "O 64%, Li 33%"}, {"frequency_cm-1": 297, "symmetry": "Au (∥ c)", "relative_intensity": 13, "raman_active": false, "kinetic_energy": "Li 54%, O 44%"}, {"frequency_cm-1": 397, "symmetry": "Eu (⊥ c)", "relative_intensity": 15, "raman_active": false, "kinetic_energy": "O 97%"}, {"frequency_cm-1": 507, "symmetry": "Au (∥ c)", "relative_intensity": 11, "raman_active": false, "kinetic_energy": "O 64%, Nb 29%", "motion": "stretches Nb–O"}, {"frequency_cm-1": 595, "symmetry": "Eu (⊥ c)", "relative_intensity": 100, "raman_active": false, "kinetic_energy": "O 87%", "motion": "stretches Nb–O"}, {"frequency_cm-1": 789, "symmetry": "Au (∥ c)", "relative_intensity": 3, "raman_active": false, "kinetic_energy": "O 96%", "motion": "stretches Nb–O"}], "all_absorbing_lines_cm-1": [204, 245, 258, 297, 397, 507, 595, 789], "their_relative_intensities": [25, 91, 16, 13, 15, 11, 100, 3]}, "structure": {"cell": {"a": 5.209, "c": 14.219}, "sites": [["Li", "6c", 0, 0, 0.1433], ["Nb", "6c", 0, 0, 0.3562], ["O", "18f", 0.029, 0.3173, 0.2556]], "relaxed_in": "r²SCAN", "starting_structure": "a measured one from the Crystallography Open Database"}, "ground_state": {"method": "r²SCAN", "program": "dft", "energy_above_hull_meV_per_atom": 31, "magnetic_order": "none"}, "notes_on_the_results": {"notes": ["The second strongest line, at 245 cm⁻¹, is 91% as strong as the strongest, so a small error could make them change places.", "The Born charges, as means over directions and each element's atoms, are 1.32 for Li, 5.47 for Nb and −2.26 for O.", "The remaining notes are on the crystal's structure and ground state.", "The crystal lies 31 meV per atom above another structure of this formula, a measured one (COD 2101175) in space group R3c."]}, "run_times": {"this_property": ["r²SCAN DFPT Γ-point phonons, permittivity and Born charges with their ground state (10 atoms, 98 k-points): 47 s on 16 vCPUs (AMD EPYC)."]}}